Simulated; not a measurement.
{"formula": "La2Ni", "space_group": "Cmcm", "property": "Bader charges", "method": {"name": "r²SCAN, with Bader's analysis of the density", "program": "our DFT code", "known_error": "In our tests on over 100 crystals, our DFT code's and VASP's mean charges of an element differed by 0.01 e in the median, and by about 0.3 e at most, in perchlorates, where our DFT code's match a calculation with all the electrons."}, "notes": ["A Bader charge is not an oxidation state: in a salt it's usually smaller, and in an alloy it also counts how the atoms share the space.", "Our own script averages the atoms' charges, and gives any maximum of the density on a bond between two like atoms of a non-metal or metalloid to those atoms.", "Electrons between the atoms, as in an electride, count as an atom's unless the density has a maximum there."], "values": {"mean_charges_e": {"La": 0.8, "Ni": -1.61}, "mean_basin_volumes_Å3": {"La": 28.9, "Ni": 26.9}}, "structure": {"cell": {"a": 3.839, "b": 12.282, "c": 7.176}, "sites": [["La", "4a", 0, 0, 0], ["La", "4c", 0, 0.2738, 0.25], ["Ni", "4c", 0, 0.61, 0.25]], "relaxed_in": "r²SCAN", "starting_structure": "a calculated one from the Alexandria database"}, "ground_state": {"method": "r²SCAN", "program": "our DFT code", "energy_above_hull_meV_per_atom": 29, "magnetic_order": "none"}, "notes_on_the_results": {"notes": ["The remaining notes are on the crystal's structure and ground state.", "Another structure of this formula, one from Alexandria in space group C2/m, lies 12 meV per atom below the crystal."]}, "run_times": {"this_property": ["Our DFT code, r²SCAN single point with Bader charges (6 atoms, 540 k-points): 44 s on 4 vCPUs (Intel Xeon)."]}}